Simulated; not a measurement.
{"material": "amorphous Ti₃₆Zr₂₇Ta₂₄Al₁₃ oxide", "family": "amorphous high-κ oxides", "design": {"base": "Ti", "second": "Zr", "second_percent": 27, "third": "Al", "third_percent": 13, "fourth": "Ta", "fourth_percent": 24, "nitrogen": 0}, "nominal_atomic_percent": {"Al": 4.26, "O": 67.27, "Ta": 7.86, "Ti": 11.78, "Zr": 8.84}, "method": "One cell of this glass, which learned potentials quenched from the melt and DFT then relaxed. One cell's values scatter about the glass's. Springs kept the hot anions from pairing. So fast a quench leaves more disorder than a real glass has, and the composition may really crystallise or unmix. VASP then calculated the cells in r²SCAN+rVV10 at one k-point, without spin. A cell counts as relaxed if no force is over 0.15 eV/Å. A learned potential proposes how the ions follow a strain or a field, and directions in which it slides are pinned. That can leave one cell's modulus a fifth too high. The moduli are Voigt's averages, an upper bound. Neighbours are counted within 1.32 times the cation's usual distance to its three nearest anions, and their means are over the cations. The mean bond length averages each kind of bond's median. The formation energy is from the elements' crystals and molecules, whose runs had their own cutoff and k-meshes, with no correction. The electrons' responses are plain r²SCAN's. The spectrum is of independent electrons on a finer mesh, with the empty bands raised by HSE06's shift. Tauc's line is fitted where α is 30,000 to 200,000 per cm, and no gap is given where it ends well below the cells' lowest transitions. The index is at 633 nm, from ε∞ in a finite field, with that spectrum's dispersion.", "check_against_measurements": {"summary": "Against measurements on dense films and bulk glasses of oxides and oxynitrides, this method's mean error, and its root-mean-square error in a change, were: density 1% low and 5% (45 cases); Young's modulus 18% low and 21% (29 cases); index 1% high and 3% (34 cases); dielectric constant κ 3% low and 37% (76 cases); Tauc gap 13% low and 23% (31 cases, and 1 with no value). Over amorphous materials of all sorts, they were 1% high and 2% for 50 bond lengths, and 1% high and 13% for 53 coordination numbers. No formation energy or thermal conductivity was compared.", "properties": {"density": {"bar": "met", "least_change_taken_as_resolved": "12%"}, "Young's modulus": {"bar": "missed, with an error in a change of 21% (23% among films), against a bar of 11% and 64% for predicting no change", "least_change_taken_as_resolved": "26%"}, "refractive index": {"bar": "missed, with an error in a change of 4.1% among films, against a bar of 3.5% and 19% for predicting no change", "least_change_taken_as_resolved": "7%"}, "dielectric constant κ": {"bar": "missed, with an error in a change of 37% (45% among films), against a bar of 15% and 90% for predicting no change", "least_change_taken_as_resolved": "57%"}, "Tauc gap": {"bar": "missed, with an error in a change of 23%, against a bar of 9% and 39% for predicting no change", "least_change_taken_as_resolved": "26%"}, "mean bond length": {"bar": "missed, with an error in a change of 2.7% among films, against a bar of 2% and 22% for predicting no change", "least_change_taken_as_resolved": "4%"}, "mean coordination number": {"bar": "missed, with an error in a change of 13% (15% among films), against a bar of 10% and 69% for predicting no change", "least_change_taken_as_resolved": "17%"}}}, "atoms_in_the_cell": {"Al": 5, "O": 67, "Ta": 7, "Ti": 12, "Zr": 9}, "density_g_per_cm3": 5.437, "youngs_modulus_gpa": 143.204, "mean_coordination": 5.97, "mean_bond_length_angstrom": 1.996, "formation_energy_ev_per_atom": -3.332, "static_dielectric_constant": 24.682, "refractive_index": 2.212, "tauc_gap_ev": 4.239, "bulk_modulus_gpa": 119.129, "shear_modulus_gpa": 55.093, "electronic_dielectric_constant": 4.673, "hse06_gap_between_levels_at_gamma_ev": 4.037, "failures": [], "structure_from_the_learned_potential": {"cubic_cell_side_angstrom": 10.59, "positions_angstrom": {"Al": [[6.086, 4.847, 6.401], [1.648, 9.085, 8.815], [10.41, 3.665, 5.494], [8.24, 3.853, 0.771], [0.657, 0.267, 6.969]], "O": [[7.094, 7.874, 8.07], [10.055, 5.366, 5.989], [0.563, 2.569, 4.124], [9.733, 3.23, 1.523], [2.411, 6.538, 6.334], [4.885, 0.344, 7.369], [0.755, 3.764, 10.068], [0.743, 1.829, 7.762], [5.21, 0.952, 10.551], [1.474, 8.694, 1.387], [10.375, 9.354, 3.104], [3.663, 1.376, 5.159], [8.875, 5.074, 10.216], [5.185, 6.265, 6.961], [8.461, 9.955, 1.114], [3.472, 4.943, 8.502], [2.312, 10.32, 7.626], [2.243, 1.547, 10.125], [4.1, 3.602, 0.356], [7.408, 2.344, 0.385], [9.469, 0.201, 6.816], [6.25, 3.302, 7.264], [9.434, 4.468, 3.958], [7.35, 7.374, 0.115], [9.836, 7.865, 0.949], [4.342, 3.822, 2.918], [1.189, 0.073, 5.237], [8.758, 0.708, 4.09], [8.405, 9.746, 9.215], [0.825, 7.272, 4.489], [0.667, 5.155, 8.16], [1.585, 3.668, 6.116], [3.126, 9.388, 9.893], [6.845, 4.245, 1.839], [6.008, 1.304, 2.856], [4.33, 3.819, 5.692], [9.098, 2.804, 6.241], [7.776, 1.535, 8.492], [6.703, 4.934, 4.685], [0.612, 0.797, 1.992], [5.359, 9.744, 4.888], [0.478, 9.757, 9.906], [9.537, 7.056, 8.678], [4.357, 7.077, 9.582], [1.819, 3.261, 1.89], [0.262, 5.673, 1.783], [6.537, 1.481, 5.512], [9.863, 1.245, 10.426], [7.644, 5.506, 7.2], [6.544, 6.888, 2.642], [4.55, 8.671, 1.97], [6.271, 5.06, 9.589], [7.344, 9.791, 6.555], [4.511, 5.899, 1.355], [6.953, 9.245, 3.043], [4.498, 6.381, 4.025], [2.047, 4.906, 3.746], [9.019, 7.118, 3.153], [1.716, 7.323, 8.787], [2.426, 6.852, 2.497], [3.627, 2.361, 8.019], [3.289, 8.527, 4.41], [0.308, 8.996, 7.437], [4.178, 8.509, 7.041], [2.334, 5.78, 0.248], [6.634, 7.536, 5.175], [9.173, 7.693, 6.107]], "Ta": [[5.297, 8.197, 3.629], [4.958, 2.159, 6.594], [0.842, 2.186, 0.54], [8.825, 9.03, 7.554], [7.697, 6.202, 8.976], [7.989, 8.102, 1.678], [0.463, 7.509, 2.604]], "Ti": [[6.031, 8.416, 6.631], [8.085, 1.484, 6.709], [5.769, 5.186, 3.027], [10.561, 0.455, 3.807], [2.912, 4.949, 1.887], [10.439, 9.838, 0.915], [4.509, 5.168, 10.057], [3.675, 6.709, 7.839], [2.659, 6.737, 4.495], [6.902, 0.336, 4.013], [8.156, 0.775, 10.077], [0.122, 4.074, 2.792]], "Zr": [[3.376, 10.028, 5.825], [0.347, 5.864, 9.995], [0.407, 6.839, 6.942], [8.452, 6.17, 4.94], [5.558, 2.451, 1.262], [3.31, 7.808, 0.684], [3.847, 0.571, 9.198], [2.769, 3.171, 4.547], [1.797, 3.368, 8.194]]}}, "structure_relaxed_by_dft": {"cubic_cell_side_angstrom": 10.572, "positions_angstrom": {"Al": [[6.05, 4.835, 6.381], [1.662, 9.082, 8.816], [10.401, 3.679, 5.482], [8.218, 3.874, 0.75], [0.672, 0.281, 6.973]], "O": [[7.068, 7.907, 8.031], [10.025, 5.37, 5.984], [0.569, 2.565, 4.113], [9.696, 3.225, 1.505], [2.409, 6.511, 6.328], [4.912, 0.31, 7.352], [0.753, 3.74, 10.023], [0.765, 1.817, 7.798], [5.324, 0.88, 10.511], [1.459, 8.671, 1.366], [10.369, 9.353, 3.111], [3.663, 1.382, 5.171], [8.857, 5.096, 10.19], [5.137, 6.219, 6.962], [8.419, 9.946, 1.126], [3.444, 4.921, 8.501], [2.326, 10.308, 7.626], [2.284, 1.493, 10.179], [4.146, 3.53, 0.314], [7.401, 2.375, 0.338], [9.477, 0.219, 6.809], [6.252, 3.309, 7.266], [9.415, 4.472, 3.957], [7.324, 7.379, 0.092], [9.801, 7.868, 0.948], [4.304, 3.783, 2.921], [1.209, 0.078, 5.234], [8.755, 0.722, 4.103], [8.406, 9.721, 9.198], [0.823, 7.27, 4.495], [0.661, 5.16, 8.135], [1.588, 3.665, 6.099], [3.151, 9.355, 9.875], [6.827, 4.222, 1.837], [6.03, 1.273, 2.856], [4.335, 3.818, 5.694], [9.111, 2.814, 6.254], [7.721, 1.498, 8.462], [6.675, 4.916, 4.673], [0.584, 0.802, 1.984], [5.332, 9.752, 4.876], [0.497, 9.777, 9.892], [9.506, 7.063, 8.638], [4.357, 7.032, 9.585], [1.79, 3.271, 1.867], [0.258, 5.662, 1.79], [6.535, 1.505, 5.504], [9.802, 1.228, 10.409], [7.608, 5.539, 7.153], [6.529, 6.851, 2.646], [4.555, 8.65, 1.956], [6.274, 5.045, 9.559], [7.362, 9.824, 6.477], [4.48, 5.848, 1.364], [6.953, 9.205, 3.079], [4.472, 6.348, 4.007], [2.03, 4.9, 3.754], [9.004, 7.117, 3.145], [1.724, 7.322, 8.781], [2.408, 6.843, 2.495], [3.64, 2.331, 8.033], [3.297, 8.492, 4.411], [0.321, 8.994, 7.438], [4.157, 8.494, 7.026], [2.313, 5.751, 0.249], [6.577, 7.537, 5.188], [9.152, 7.703, 6.083]], "Ta": [[5.272, 8.177, 3.63], [4.962, 2.156, 6.601], [0.824, 2.158, 0.507], [8.834, 9.037, 7.524], [7.672, 6.228, 8.944], [7.949, 8.082, 1.684], [0.453, 7.507, 2.604]], "Ti": [[6.019, 8.505, 6.614], [8.076, 1.501, 6.695], [5.738, 5.154, 3.022], [10.552, 0.473, 3.809], [2.868, 4.946, 1.898], [10.391, 9.829, 0.906], [4.513, 5.113, 10.033], [3.672, 6.705, 7.838], [2.649, 6.71, 4.502], [6.909, 0.321, 4.041], [8.081, 0.756, 10.067], [0.098, 4.054, 2.773]], "Zr": [[3.355, 10.02, 5.809], [0.347, 5.845, 9.969], [0.411, 6.843, 6.913], [8.416, 6.164, 4.945], [5.579, 2.408, 1.251], [3.299, 7.779, 0.681], [3.885, 0.551, 9.198], [2.79, 3.156, 4.52], [1.809, 3.388, 8.159]]}}, "run_times": ["melt and quench on the learned potential PET-MAD-S 1.6 (with VASP's single points, to correct its pressure), 6 runs (98 to 101 atoms): 6,757 to 7,482 s each on 4 vCPUs (AMD EPYC).", "r²SCAN+rVV10 relaxation in VASP, 6 runs (98 to 101 atoms): 477 to 7,625 s each on 16 vCPUs (AMD EPYC).", "r²SCAN response to a field in VASP, 4 runs (100 to 101 atoms): 2,042 to 2,619 s each on 16 vCPUs (AMD EPYC).", "r²SCAN+rVV10 force constants in VASP, 4 runs (100 to 101 atoms): 539 to 791 s each on 16 vCPUs (AMD EPYC).", "r²SCAN+rVV10 elastic constants in VASP, 6 runs (98 to 101 atoms): 973 to 1,561 s each on 16 vCPUs (AMD EPYC, Intel Xeon).", "HSE06 levels in VASP, 4 runs (100 to 101 atoms): 219 to 470 s each on 16 vCPUs (AMD EPYC).", "r²SCAN optical spectrum in VASP, 4 runs (100 to 101 atoms): 872 to 1,136 s each on 16 vCPUs (AMD EPYC)."]}